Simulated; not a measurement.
{"formula": "MnBO3", "space_group": "P-1", "property": "relaxed structure and formation energy", "method": {"name": "r²SCAN+U (U = 1.7 eV on Mn)", "program": "dft", "known_error": "On oxides and halides with a U in our tests, it missed measured formation enthalpies by 0.03 eV per atom and volumes by 1% on average. Its competing phases and elements may have used any of our builds. Put on one zero, their energies agreed within 0.13 meV per atom in nine of ten, but about one magnetic run in fifty ended in another state."}, "notes": ["DFT took every step of the relaxation. No distortion of lower symmetry was looked for, except any that an order of spins or orbitals brings, so the crystal may be unstable against one.", "The hull is built from a list of measured and predicted phases of these elements, in the same method. Most of those were relaxed by a learned potential and then loosely by DFT, which in a few left the potential's cell as it was.", "The energies of the metals with a U, and of O₂, F₂ and Cl₂, each have a shift that is fitted to measured formation enthalpies.", "A label such as Mn1 counts that element's sites, in the structure's order.", "The formation energy is relative to Mn's fitted energy, α-rhombohedral B and O₂'s fitted energy.", "The relaxed crystal is itself among the listed phases, one from the Materials Project.", "In our tests on oxides, the gap in r²SCAN with a U missed measured ones by 0.5 eV on average, and was about as often too wide as too narrow.", "r²SCAN+U can choose the wrong magnetic order, or give one to a crystal that really has none."], "caution": "Some of these results are doubtful; see the notes after them.", "structure": {"cell": {"a": 4.66, "b": 5.521, "c": 7.346, "alpha": 75.28, "beta": 87.58, "gamma": 88.36}, "sites": [["Mn", "1a", 0, 0, 0], ["Mn", "1b", 0, 0, 0.5], ["Mn", "1e", 0.5, 0.5, 0], ["Mn", "1h", 0.5, 0.5, 0.5], ["B", "2i", 0.0133, 0.5067, 0.2612], ["B", "2i", 0.4838, -0.0002, 0.7575], ["O", "2i", 0.151, 0.6477, 0.1004], ["O", "2i", 0.1717, 0.3661, 0.4055], ["O", "2i", 0.1894, 0.0038, 0.7641], ["O", "2i", 0.2819, 0.5034, 0.7297], ["O", "2i", 0.364, 0.1639, 0.1055], ["O", "2i", 0.3691, 0.8413, 0.3904]], "relaxed_in": "r²SCAN+U (U = 1.7 eV on Mn)", "before_relaxation": {"source": "a calculated one from the Materials Project", "space_group": "P-1", "cell": {"a": 4.715, "b": 5.604, "c": 7.472, "alpha": 74.89, "beta": 87.67, "gamma": 88.37}, "sites": [["Mn", "1a", 0, 0, 0], ["Mn", "1b", 0, 0, 0.5], ["Mn", "1e", 0.5, 0.5, 0], ["Mn", "1h", 0.5, 0.5, 0.5], ["B", "2i", 0.0164, 0.5095, 0.2618], ["B", "2i", 0.4786, 0.0011, 0.7575], ["O", "2i", 0.1511, 0.6463, 0.0997], ["O", "2i", 0.1756, 0.3734, 0.4056], ["O", "2i", 0.186, 0.0053, 0.7643], ["O", "2i", 0.2774, 0.5042, 0.7286], ["O", "2i", 0.3682, 0.1637, 0.1082], ["O", "2i", 0.3759, 0.8389, 0.3884]]}}, "values": {"formation_energy_eV_per_atom": -2.334, "energy_above_hull_meV_per_atom": 12, "band_gap_eV": 0.36, "gap_is_direct": false, "least_direct_gap_eV": 0.58, "density_g_per_cm3": 4.14, "volume_Å3_per_atom": 9.13, "magnetic_order": "ferromagnetic", "kind_of_order_is_decided_in_this_method": true, "net_moment_μB_per_formula_unit": 4.0, "dimensions_of_bonding": 3, "is_polar": false, "nearest_neighbours_Å": {"B–O": 1.37, "Mn–O": 1.91}, "neighbours": {"Mn1": "6 O (2 at 1.91, 2 at 2.01 and 2 at 2.20 Å) [MnO₆ octahedron, uneven bonds, angles 86 to 94°]", "Mn2": "6 O (4 at 2.13 and 2 at 2.17 Å) [MnO₆ octahedron, angles 84 to 96°]", "Mn3": "6 O (2 at 1.93, 2 at 2.00 and 2 at 2.26 Å) [MnO₆ octahedron, uneven bonds]", "Mn4": "6 O (4 at 1.94 and 2 at 1.95 Å) [MnO₆ octahedron]", "B1 and B2": "3 O at 1.37 to 1.38 Å", "O1, O2 and O6": "1 B at 1.37 to 1.38 Å and 2 Mn at 1.94 to 2.13 Å", "O3, O4 and O5": "1 B at 1.37 to 1.38 Å and 2 Mn (1 at 1.91 to 1.94 and 1 at 2.17 to 2.26 Å)"}, "shortest_distances_of_other_pairs_Å": {"Mn–Mn": 3.56}, "lowest_mixture_of_other_formulas": [{"formula": "MnB4O7", "space_group": "Pbca", "share_of_atoms": 0.554, "formation_energy_eV_per_atom": -2.604, "structure_is_from": "the Materials Project"}, {"formula": "Mn7BO12", "space_group": "I4_1/acd", "share_of_atoms": 0.308, "formation_energy_eV_per_atom": -2.103, "structure_is_by_analogy": true}, {"formula": "MnO2", "space_group": "Pnnm", "share_of_atoms": 0.139, "formation_energy_eV_per_atom": -1.835, "structure_is_from": "the Materials Project"}], "energy_above_that_mixture_meV_per_atom": 10, "lower_form_from_a_second_start": {"space_group": "C2/c", "cell": {"a": 8.234, "b": 4.543, "c": 5.824, "beta": 122.88}, "sites": [["Mn", "4c", 0.25, 0.25, 0], ["B", "4e", 0, 0.2352, 0.25], ["O", "4e", 0, 0.5403, 0.25], ["O", "8f", 0.1507, 0.087, 0.2653]]}}, "notes_on_the_results": {"notes": ["Through its 6 O, each Mn shares corners with 6 Mn (Mn–O–Mn 122 to 128°) and 6 B. Through its 3 O, each B shares corners with 6 Mn.", "Started from a learned potential's guess instead, DFT relaxes the crystal into another form, with space group C2/c and 9.15 Å³ per atom, which is 12 meV per atom lower. That form is ferromagnetic, with moments of up to 3.41 μB within atomic spheres.", "Neighbours in that form: Mn has 6 O (2 at 1.92, 2 at 2.00 and 2 at 2.23 Å) [MnO₆ octahedron, uneven bonds, angles 87 to 93°]. B has 3 O (2 at 1.37 and 1 at 1.39 Å). O1 has 1 B at 1.39 Å and 2 Mn at 2.00 Å. O2 has 1 B at 1.37 Å and 2 Mn at 1.92 and 2.23 Å. The shortest Mn–Mn distance is 3.52 Å.", "The other values and the later notes are of the crystal, and not of that form.", "The crystal lies 12 meV per atom above another structure of this formula, one from the Materials Project in space group C2/c. That structure has a formation energy of −2.346 eV per atom and 9.1 Å³ per atom, and is listed with 10 atoms in its primitive cell. On its own mesh of k-points, that structure's gap is 0.5 eV in r²SCAN+U (a full calculation may find another magnetic order, and a gap that differs by about 1 eV).", "Occupations of the d shells' natural orbitals, out of 1 for each spin, with U = 1.7 eV on Mn: Mn1, majority 1.00 × 2, 0.99, 0.97, 0.49 and minority 0.22, 0.13, 0.08, 0.04 × 2; Mn2, majority 1.00 × 3, 0.95, 0.91 and minority 0.10, 0.09, 0.03, 0.02 × 2; Mn3, majority 1.00 × 2, 0.99, 0.98, 0.49 and minority 0.22, 0.13, 0.07, 0.04 × 2; Mn4, majority 0.99 × 3, 0.60, 0.54 and minority 0.27, 0.26, 0.10, 0.08 × 2.", "The electrons with a U may settle in several states, and this is the lowest that a search found in this cell.", "The band gap is indirect, from the zone-boundary point k = (0.5, 0, 0.5) to the zone-boundary point k = (0.5, 0.5, 0.5). Both edges of the gap belong to the majority spin. The least direct gap within one spin lies at the zone-boundary point k = (0, 0.5, 0). Here k is in the reciprocal axes of the conventional cell."]}, "run_times": {"relaxation_and_ground_state": ["The learned potential PET-OMat, first guess at the structure, which DFT may not use (20 atoms): 13 s on 4 vCPUs (AMD EPYC).", "r²SCAN+U single point, 86 runs (spin-polarised): from 7 s (20 atoms, 120 k-points, light settings) to 72 s (40 atoms, 128 k-points) on 16 vCPUs (AMD EPYC), summing to 33 min.", "r²SCAN+U single point, 8 runs (20 atoms, 32 k-points, spin-polarised, light settings): 14 to 17 s each on 4 vCPUs (AMD EPYC), summing to 2.0 min.", "r²SCAN+U search for the lowest filling of the orbitals, 4 runs (20 atoms, 18 k-points, spin-polarised, light settings): 15 to 33 s each on 4 vCPUs (AMD EPYC), summing to 92 s.", "r²SCAN+U relaxation, 13 runs (spin-polarised): from 20 s (20 atoms, 60 k-points, 8 steps) to 2.2 min (80 atoms, 64 k-points, 2 steps) on 16 vCPUs (AMD EPYC), summing to 12 min.", "r²SCAN+U single point with band energies, 3 runs (20 atoms, 224 k-points, spin-polarised): from 24 s (bands at 15 k-points) to 40 s (bands at 372 k-points) on 16 vCPUs (AMD EPYC), summing to 94 s.", "Together these used 13 vCPU-hours."]}}